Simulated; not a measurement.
{"series": "Ions by the loss of O from FeO(OH)ₙ, in the gas", "what_changes": "the number of OH ligands, n", "about": "These values are gathered from the members' own records, and the series may have further members that aren't given here. A pair of members is compared in the methods that have both. The methods disagree on it if two put it in opposite orders, each by more than any stated margin, and it's otherwise too close to tell if one is within that margin. Signs are counted likewise. A percentage is null where the mean size is within the margin. Agreement between methods doesn't show that they're right.", "quantities": [{"quantity": "the threshold at 0 K of dissociative attachment, with the electron on what is lost, in eV", "methods_and_checks": ["A threshold is the least energy that an electron has to bring for the parts at rest, with no barrier or resonance calculated, and a negative one means that the step gives out energy. Single points in PySCF, in a triple-zeta basis with diffuse functions (quadruple zeta for CCSD(T)), on ωB97X-D3(BJ) structures, with a shared spin–orbit shift and, unless the value is vertical, zero-point energy. A member may never have been made. Each ion has the lowest form that any start reached. Other isomers weren't searched for, and may lie lower. Thresholds of attachment aren't checked against measurements."], "members": [{"member": "e⁻ + FeO → Fe + O⁻", "ωB97M-V": 2.34, "PBE0-D3(BJ)": 2.77, "r²SCAN-D4": 3.45, "B2GP-PLYP-D3(BJ)": 1.99, "CCSD(T)": 2.67}, {"member": "e⁻ + FeO(OH) → Fe(OH) + O⁻", "note": "The methods disagree on the spin of Fe(OH): the quartet is lower in ωB97M-V, by up to 0.06 eV. The relaxed Fe(OH) is taken as the sextet in every method. ωB97M-V is 0.43 eV from CCSD(T) for this value, so the main value is unsure. Its own record has more doubts.", "ωB97M-V": 2.89, "PBE0-D3(BJ)": 3.01, "r²SCAN-D4": 3.5, "B2GP-PLYP-D3(BJ)": 3.08, "CCSD(T)": 3.32}, {"member": "e⁻ + FeO(OH)2 → Fe(OH)2 + O⁻", "note": "ωB97M-V is 0.61 eV from CCSD(T) for this value, so the main value is unsure. CCSD(T) is unsure, since its triples move it by 0.82 eV for this value. Its own record has more doubts.", "ωB97M-V": 1.01, "PBE0-D3(BJ)": 1.39, "r²SCAN-D4": 2.39, "B2GP-PLYP-D3(BJ)": 0.41, "CCSD(T)": 1.63}], "agreement": {"margin": 0.05, "all methods": {"on_each_member's_sign": {"agree": 3, "disagree": 0}, "on_each_pair's_order": {"agree": 2, "disagree": 0, "too_close_to_tell": 1}}, "PBE0-D3(BJ) against ωB97M-V": {"on_each_member's_sign": {"agree": 3, "disagree": 0}, "on_each_pair's_order": {"agree": 3, "disagree": 0}, "mean_difference": 0.31, "mean_absolute_difference_as_percent_of_the_mean_size": 14.9, "mean_absolute_difference_in_changes_between_members_as_percent_of_their_mean_size": 16.5}, "r²SCAN-D4 against ωB97M-V": {"on_each_member's_sign": {"agree": 3, "disagree": 0}, "on_each_pair's_order": {"agree": 2, "disagree": 0, "too_close_to_tell": 1}, "mean_difference": 1.03, "mean_absolute_difference_as_percent_of_the_mean_size": 49.7, "mean_absolute_difference_in_changes_between_members_as_percent_of_their_mean_size": 41.0}, "B2GP-PLYP-D3(BJ) against ωB97M-V": {"on_each_member's_sign": {"agree": 3, "disagree": 0}, "on_each_pair's_order": {"agree": 3, "disagree": 0}, "mean_difference": -0.253, "mean_absolute_difference_as_percent_of_the_mean_size": 18.3, "mean_absolute_difference_in_changes_between_members_as_percent_of_their_mean_size": 42.0}, "CCSD(T) against ωB97M-V": {"on_each_member's_sign": {"agree": 3, "disagree": 0}, "on_each_pair's_order": {"agree": 3, "disagree": 0}, "mean_difference": 0.46, "mean_absolute_difference_as_percent_of_the_mean_size": 22.1, "mean_absolute_difference_in_changes_between_members_as_percent_of_their_mean_size": 15.4}}}, {"quantity": "the threshold at 0 K of dissociative ionisation, in eV", "methods_and_checks": ["A threshold is the least energy that an electron has to bring for the parts at rest, with no barrier or resonance calculated, and a negative one means that the step gives out energy. Single points in PySCF, in a triple-zeta basis with diffuse functions (quadruple zeta for CCSD(T)), on ωB97X-D3(BJ) structures, with a shared spin–orbit shift and, unless the value is vertical, zero-point energy. A member may never have been made. Each ion has the lowest form that any start reached. Other isomers weren't searched for, and may lie lower. The check that follows covers only the members that are marked as within it. On 16 measured thresholds of dissociative ionisation (of halomethanes, three hydrides and three carbonyls), ωB97M-V is off by a mean of 0.25 eV (2.1%), which passes the limit of 3% that was set beforehand, as do its trends."], "members": [{"member": "e⁻ + FeO → Fe⁺ + O + 2 e⁻", "note": "The methods disagree on the spin of Fe⁺: the quartet is lower in ωB97M-V, by up to 0.13 eV. The relaxed Fe⁺ is taken as the sextet in every method. CCSD(T) is unsure, since its triples move it by 0.89 eV for this value. Its own record has more doubts.", "ωB97M-V": 11.88, "PBE0-D3(BJ)": 11.79, "r²SCAN-D4": 12.68, "B2GP-PLYP-D3(BJ)": 11.16, "CCSD(T)": 11.94}, {"member": "e⁻ + FeO(OH) → Fe(OH)⁺ + O + 2 e⁻", "note": "ωB97M-V is 0.56 eV from CCSD(T) for this value, so the main value is unsure. CCSD(T) is unsure, since its triples move it by 0.63 eV for this value. Its own record has more doubts.", "ωB97M-V": 11.79, "PBE0-D3(BJ)": 11.98, "r²SCAN-D4": 12.63, "B2GP-PLYP-D3(BJ)": 12.05, "CCSD(T)": 12.35}, {"member": "e⁻ + FeO(OH)2 → Fe(OH)2⁺ + O + 2 e⁻", "note": "CCSD(T) is unsure, since its triples move it by 0.82 eV for this value. The double hybrid lies 0.70 eV outside the other functionals' range for this value. Either side may be wrong, as where one determinant describes a species badly. Its own record has more doubts.", "ωB97M-V": 11.65, "PBE0-D3(BJ)": 11.73, "r²SCAN-D4": 12.51, "B2GP-PLYP-D3(BJ)": 10.95, "CCSD(T)": 11.99}], "agreement": {"margin": 0.05, "all methods": {"on_each_member's_sign": {"agree": 3, "disagree": 0}, "on_each_pair's_order": {"agree": 1, "disagree": 1, "too_close_to_tell": 1}}, "PBE0-D3(BJ) against ωB97M-V": {"on_each_member's_sign": {"agree": 3, "disagree": 0}, "on_each_pair's_order": {"agree": 2, "disagree": 1}, "mean_difference": 0.06, "mean_absolute_difference_as_percent_of_the_mean_size": 1.0, "mean_absolute_difference_in_changes_between_members_as_percent_of_their_mean_size": 121.7}, "r²SCAN-D4 against ωB97M-V": {"on_each_member's_sign": {"agree": 3, "disagree": 0}, "on_each_pair's_order": {"agree": 2, "disagree": 0, "too_close_to_tell": 1}, "mean_difference": 0.833, "mean_absolute_difference_as_percent_of_the_mean_size": 7.1, "mean_absolute_difference_in_changes_between_members_as_percent_of_their_mean_size": 26.1}, "B2GP-PLYP-D3(BJ) against ωB97M-V": {"on_each_member's_sign": {"agree": 3, "disagree": 0}, "on_each_pair's_order": {"agree": 2, "disagree": 1}, "mean_difference": -0.387, "mean_absolute_difference_as_percent_of_the_mean_size": 4.8, "mean_absolute_difference_in_changes_between_members_as_percent_of_their_mean_size": 426.1}, "CCSD(T) against ωB97M-V": {"on_each_member's_sign": {"agree": 3, "disagree": 0}, "on_each_pair's_order": {"agree": 1, "disagree": 1, "too_close_to_tell": 1}, "mean_difference": 0.32, "mean_absolute_difference_as_percent_of_the_mean_size": 2.7, "mean_absolute_difference_in_changes_between_members_as_percent_of_their_mean_size": 217.4}}}, {"quantity": "the threshold at 0 K of dissociative attachment, with the electron on what remains, in eV", "methods_and_checks": ["A threshold is the least energy that an electron has to bring for the parts at rest, with no barrier or resonance calculated, and a negative one means that the step gives out energy. Single points in PySCF, in a triple-zeta basis with diffuse functions (quadruple zeta for CCSD(T)), on ωB97X-D3(BJ) structures, with a shared spin–orbit shift and, unless the value is vertical, zero-point energy. A member may never have been made. Each ion has the lowest form that any start reached. Other isomers weren't searched for, and may lie lower. Thresholds of attachment aren't checked against measurements."], "members": [{"member": "e⁻ + FeO → Fe⁻ + O", "note": "ωB97M-V is 0.43 eV from CCSD(T) for this value, so the main value is unsure.", "ωB97M-V": 3.7, "PBE0-D3(BJ)": 3.9, "r²SCAN-D4": 4.48, "B2GP-PLYP-D3(BJ)": 3.3, "CCSD(T)": 4.14}, {"member": "e⁻ + FeO(OH) → Fe(OH)⁻ + O", "note": "ωB97M-V is 0.44 eV from CCSD(T) for this value, so the main value is unsure. The quartet of FeO(OH) lies too close to its sextet to be sure of its spin.", "ωB97M-V": 3.05, "PBE0-D3(BJ)": 3.29, "r²SCAN-D4": 3.8, "B2GP-PLYP-D3(BJ)": 3.36, "CCSD(T)": 3.5}, {"member": "e⁻ + FeO(OH)2 → Fe(OH)2⁻ + O", "note": "ωB97M-V is 0.60 eV from CCSD(T) for this value, so the main value is unsure. CCSD(T) is unsure, since its triples move it by 0.75 eV for this value. Its own record has more doubts.", "ωB97M-V": 1.41, "PBE0-D3(BJ)": 1.8, "r²SCAN-D4": 2.73, "B2GP-PLYP-D3(BJ)": 0.97, "CCSD(T)": 2.01}], "agreement": {"margin": 0.05, "all methods": {"on_each_member's_sign": {"agree": 3, "disagree": 0}, "on_each_pair's_order": {"agree": 2, "disagree": 1}}, "PBE0-D3(BJ) against ωB97M-V": {"on_each_member's_sign": {"agree": 3, "disagree": 0}, "on_each_pair's_order": {"agree": 3, "disagree": 0}, "mean_difference": 0.277, "mean_absolute_difference_as_percent_of_the_mean_size": 10.2, "mean_absolute_difference_in_changes_between_members_as_percent_of_their_mean_size": 8.3}, "r²SCAN-D4 against ωB97M-V": {"on_each_member's_sign": {"agree": 3, "disagree": 0}, "on_each_pair's_order": {"agree": 3, "disagree": 0}, "mean_difference": 0.95, "mean_absolute_difference_as_percent_of_the_mean_size": 34.9, "mean_absolute_difference_in_changes_between_members_as_percent_of_their_mean_size": 24.9}, "B2GP-PLYP-D3(BJ) against ωB97M-V": {"on_each_member's_sign": {"agree": 3, "disagree": 0}, "on_each_pair's_order": {"agree": 2, "disagree": 1}, "mean_difference": -0.177, "mean_absolute_difference_as_percent_of_the_mean_size": 14.1, "mean_absolute_difference_in_changes_between_members_as_percent_of_their_mean_size": 32.8}, "CCSD(T) against ωB97M-V": {"on_each_member's_sign": {"agree": 3, "disagree": 0}, "on_each_pair's_order": {"agree": 3, "disagree": 0}, "mean_difference": 0.497, "mean_absolute_difference_as_percent_of_the_mean_size": 18.3, "mean_absolute_difference_in_changes_between_members_as_percent_of_their_mean_size": 7.0}}}]}